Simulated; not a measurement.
{"material": "amorphous SiO₂/largely crystalline HfO₂ with an oxide layer of 50% Gd and 50% Ta", "family": "dipole layers between amorphous silica and largely crystalline hafnia", "design": {"dopant": "Gd", "codopant": "Ta", "share": 50}, "added_cations_1e14_per_cm2": {"Gd": 3.63, "Ta": 3.63}, "method": "Learned potentials made this structure. NEP89 quenched the two films, and PET-MAD relaxed them, and then, with every mass set to 25 u, melted the middle of the stack at 5000 K, held it at 3200 K for 4.5 ps, cooled it to 1400 K in 9 ps and then to 100 K, and relaxed it. r²SCAN in VASP at 420 eV (PAW, Γ point, dipole correction) then relaxed it for up to 12 steps, towards 0.12 eV/Å. Atoms tagged 0 stayed where the potentials put them, and those tagged 2 moved as one body. A threshold shift is the vacuum step of a blank, which is the same stack with a layer of HfO₂, less this stack's. The learned potential is poor for open 4f shells, so it melted Y in place of Gd, and only the DFT relaxation tells the two apart. There Gd is trivalent, with its 4f electrons held in the core, so their levels are left out of the gap. Our DFT code has no PAW file of Eu, Gd or Yb with 4f in the core, so VASP calculated these cells. The undoped ones are our DFT code's.", "check_against_measurements": "This method missed its check: for six elements, differences between mean shifts were 0.32 V off, where 0.25 was allowed and predicting no change gives 0.44. That supports a large change's direction, and not its size. The other quantities are unchecked. Measured with Gd alone, in other stacks: about −0.35 V from a cap of unknown dose, though +0.11 V without the gate's silicon overlayer (Caraveo-Frescas et al., Applied Physics Letters, 2012).", "limits": "There is no silicon channel, gate metal or fixed charge, and the layer was put at the interface by hand. The potentials have no explicit long-range electrostatics. PET-MAD's energies favour large dipoles more than r²SCAN's do, so it probably exaggerates differences between layers. The slab's free faces can set its gap. The melt's height is fixed by an assumed volume for each oxide, which the added thickness mostly repeats.", "note": "This is one small glass. Its step scatters from glass to glass by 0.6 to 1.2 V, depending on the layer, so only the mean of many is a prediction. A state's shares are of its weight inside VASP's PAW spheres, and another division would give other shares.", "zero_of_the_shifts": "The blank only adds HfO₂ to HfO₂, which should shift nothing, yet its vacuum step lies 0.26 ± 0.05 V from that of the stack with no layer, for an unknown cause. So the zero of these shifts is unsure by about that much, and those from the blank were mostly more negative than the measured ones. This layer's mean shift is negative from the blank and positive from the stack with no layer, so the calculation doesn't show which way it moves a threshold.", "threshold_shift_of_all_cells_V": {"mean": -0.164, "standard_error": 0.07, "cells": 128, "mean_from_the_stack_with_no_layer": 0.1}, "r2SCAN": {"vacuum_step_hafnia_less_silica_eV": -0.606, "slab_gap_eV": 4.092, "highest_filled_state_shares": {"O": 0.93, "Si": 0.0, "Hf": 0.06, "Ta": 0.0, "Gd": 0.0}, "lowest_empty_state_shares": {"O": 0.14, "Si": 0.03, "Hf": 0.03, "Ta": 0.76, "Gd": 0.03}, "threshold_shift_V": -0.763, "largest_force_left_eV_per_angstrom": 0.112, "dopants": {"Gd": {"effective_coordination_number": 5.78, "oxygen_bond_angstrom": 2.338, "share_of_its_oxygens_on_Si": 0.29, "share_of_its_oxygens_on_Hf": 0.62}, "Ta": {"effective_coordination_number": 5.16, "oxygen_bond_angstrom": 1.962, "share_of_its_oxygens_on_Si": 0.2, "share_of_its_oxygens_on_Hf": 0.5}}, "Si_O_Si_bridges": 43, "oxygens_on_one_Si": 9, "O_O_bonds": 0}, "structure_from_the_learned_potentials": {"cell_angstrom": [10.5, 10.5, 30.0], "elements": "O O Si O O O O Si Si O O Si O O O Si O O Si Si Si O O Si O O O Si O O Si Si O O O O O Si Si O O O Si Si O O Si O O Si O O O O O O O O O Si O Si Si O O O O Si Si O O Si Hf O O O Hf Hf O O O Hf O Hf O Hf Hf O O Hf Hf O O O O Hf O O O O Hf Hf O Hf Hf O O O O O O O O O Hf Hf Hf Hf O O O O O Hf O O Hf O O O O Hf O O O Hf Hf O O O Hf O O O Ta O O O O O O O O O O Gd O Gd O O O Ta Gd O Gd O Ta Ta", "tags": "100010111010110001101101111100110011101101010001000101011110010100001000112212121111212222222122211212122112112211121222122111111112122211221221111111111111111111111111", "positions_angstrom": [[2.141, 1.248, 13.218], [0.514, 7.755, 8.271], [7.578, 5.099, 6.309], [5.448, 2.96, 7.664], [9.298, 9.803, 10.997], [6.96, 9.418, 6.092], [8.098, 0.05, 15.52], [0.773, 0.779, 13.908], [2.042, 9.956, 10.398], [1.35, 4.02, 5.725], [0.224, 9.98, 13.096], [0.034, 3.964, 6.709], [1.017, 0.665, 10.571], [4.092, 2.304, 12.105], [3.249, 5.728, 5.955], [6.077, 6.374, 8.563], [7.47, 6.648, 5.736], [10.065, 6.027, 10.19], [9.848, 0.742, 10.479], [3.808, 7.034, 6.719], [5.137, 3.133, 11.205], [7.918, 3.018, 13.557], [5.039, 7.69, 5.89], [8.221, 9.041, 14.892], [1.485, 6.114, 12.028], [9.355, 2.034, 11.351], [5.953, 1.854, 10.489], [4.629, 8.893, 11.271], [6.71, 7.757, 7.996], [0.316, 5.029, 7.901], [5.34, 0.752, 9.428], [3.653, 0.983, 12.883], [4.504, 6.445, 8.093], [2.979, 3.756, 7.796], [10.323, 2.104, 13.765], [3.394, 10.122, 11.651], [9.9, 4.491, 12.412], [4.164, 3.02, 8.62], [10.334, 5.968, 11.815], [8.212, 9.235, 13.276], [4.05, 3.232, 5.472], [2.079, 6.261, 9.528], [5.555, 2.891, 6.057], [9.564, 9.042, 12.423], [9.461, 0.794, 8.903], [3.743, 1.508, 9.029], [9.966, 0.881, 7.374], [5.066, 9.73, 9.964], [0.534, 10.145, 7.061], [2.902, 4.169, 6.205], [2.411, 9.718, 8.8], [6.191, 6.321, 10.171], [6.595, 4.036, 5.545], [3.92, 8.59, 14.987], [0.008, 2.388, 7.097], [5.754, 4.328, 12.071], [7.694, 6.05, 12.755], [3.78, 7.479, 11.153], [9.856, 7.441, 12.355], [0.559, 6.25, 8.912], [9.084, 4.483, 6.144], [9.34, 2.944, 12.753], [1.488, 8.949, 7.715], [4.423, 3.881, 9.954], [8.576, 0.774, 6.564], [6.12, 1.372, 5.882], [6.996, 5.216, 7.845], [7.029, 0.372, 6.818], [2.23, 7.043, 10.935], [2.605, 8.134, 6.829], [6.599, 0.377, 8.443], [6.583, 7.89, 6.372], [9.561, 3.585, 20.513], [2.904, 9.041, 20.872], [6.472, 5.49, 24.519], [1.553, 0.242, 22.713], [4.192, 3.716, 20.299], [2.664, 8.989, 22.995], [10.008, 1.793, 16.923], [9.33, 3.74, 22.515], [3.766, 6.18, 16.36], [1.746, 5.608, 19.088], [7.772, 0.407, 18.951], [6.948, 5.433, 19.296], [4.029, 1.992, 24.484], [10.175, 10.309, 16.771], [0.077, 0.239, 24.101], [4.083, 0.243, 22.519], [9.278, 1.992, 24.475], [2.667, 1.992, 23.004], [7.914, 5.489, 22.992], [9.277, 5.495, 24.471], [6.473, 8.985, 24.52], [5.724, 3.913, 18.519], [1.221, 1.99, 24.528], [5.328, 0.236, 24.104], [4.08, 3.739, 22.52], [0.236, 8.988, 20.66], [5.082, 3.607, 15.463], [6.799, 3.737, 22.713], [4.439, 7.42, 20.389], [5.327, 7.237, 24.098], [1.464, 9.018, 17.191], [5.328, 3.738, 24.105], [7.916, 1.989, 22.997], [8.153, 5.476, 20.916], [7.074, 7.961, 15.261], [1.55, 3.74, 22.714], [2.833, 5.295, 20.828], [5.346, 1.873, 19.869], [9.327, 7.239, 22.508], [6.8, 0.238, 22.71], [0.197, 5.344, 20.428], [8.417, 6.798, 18.75], [6.689, 1.978, 18.291], [0.075, 3.74, 24.103], [7.141, 8.838, 18.798], [2.664, 5.492, 22.998], [1.219, 5.492, 24.522], [9.331, 0.244, 22.513], [5.48, 1.103, 17.007], [4.078, 7.237, 22.514], [6.472, 1.986, 24.524], [4.104, 0.343, 20.39], [8.4, 3.771, 18.796], [8.176, 2.037, 20.941], [9.424, 0.378, 20.343], [5.428, 9.286, 20.164], [3.029, 2.073, 20.901], [9.003, 5.215, 15.81], [0.214, 10.445, 18.753], [0.075, 7.239, 24.095], [8.163, 8.827, 20.647], [1.546, 7.24, 22.703], [4.03, 8.988, 24.47], [7.914, 8.988, 22.99], [9.425, 3.623, 17.019], [5.356, 8.76, 17.159], [6.798, 7.239, 22.702], [1.222, 8.986, 24.52], [9.608, 7.204, 20.414], [9.279, 8.99, 24.465], [4.028, 5.492, 24.475], [3.268, 4.28, 18.429], [4.665, 4.644, 16.921], [7.498, 2.889, 16.518], [0.421, 4.886, 17.684], [0.514, 7.322, 18.849], [9.716, 8.555, 15.349], [0.128, 2.005, 20.3], [4.646, 0.614, 14.064], [2.964, 7.324, 19.03], [3.046, 10.38, 18.72], [5.383, 5.386, 20.633], [8.79, 8.945, 17.639], [9.808, 6.998, 16.935], [5.963, 7.158, 19.071], [3.543, 10.111, 16.504], [1.499, 8.522, 10.907], [5.824, 8.36, 12.15], [5.4, 6.291, 13.986], [6.061, 6.326, 12.146], [6.52, 1.557, 15.059], [6.237, 5.734, 16.73], [7.172, 4.888, 14.708], [1.173, 0.357, 15.402], [5.177, 7.504, 15.714], [1.578, 9.056, 19.161]]}, "structure_after_r2SCAN": {"cell_angstrom": [10.5, 10.5, 30.0], "elements": "O O Si O O O O Si Si O O Si O O O Si O O Si Si Si O O Si O O O Si O O Si Si O O O O O Si Si O O O Si Si O O Si O O Si O O O O O O O O O Si O Si Si O O O O Si Si O O Si Hf O O O Hf Hf O O O Hf O Hf O Hf Hf O O Hf Hf O O O O Hf O O O O Hf Hf O Hf Hf O O O O O O O O O Hf Hf Hf Hf O O O O O Hf O O Hf O O O O Hf O O O Hf Hf O O O Hf O O O Ta O O O O O O O O O O Gd O Gd O O O Ta Gd O Gd O Ta Ta", "tags": "100010111010110001101101111100110011101101010001000101011110010100001000112212121111212222222122211212122112112211121222122111111112122211221221111111111111111111111111", "positions_angstrom": [[2.005, 1.218, 13.139], [0.514, 7.755, 8.271], [7.578, 5.099, 6.309], [5.448, 2.96, 7.664], [9.253, 9.737, 10.948], [6.96, 9.418, 6.092], [7.891, -0.197, 15.433], [0.669, 0.747, 13.901], [1.997, 9.91, 10.389], [1.35, 4.02, 5.725], [0.066, 9.972, 13.093], [0.034, 3.964, 6.709], [0.978, 0.613, 10.572], [4.032, 2.266, 12.09], [3.249, 5.728, 5.955], [6.077, 6.374, 8.563], [7.47, 6.648, 5.736], [10.056, 6.006, 10.177], [9.819, 0.685, 10.474], [3.808, 7.034, 6.719], [5.111, 3.098, 11.224], [7.81, 2.871, 13.424], [5.039, 7.69, 5.89], [8.034, 8.815, 14.774], [1.45, 6.062, 12.023], [9.338, 1.975, 11.334], [5.934, 1.819, 10.52], [4.583, 8.878, 11.268], [6.71, 7.757, 7.996], [0.316, 5.029, 7.901], [5.333, 0.737, 9.432], [3.514, 0.944, 12.816], [4.504, 6.445, 8.093], [2.979, 3.756, 7.796], [10.24, 2.091, 13.79], [3.316, 10.1, 11.59], [9.833, 4.44, 12.383], [4.164, 3.02, 8.62], [10.295, 5.916, 11.808], [8.066, 9.103, 13.167], [4.05, 3.232, 5.472], [2.074, 6.242, 9.526], [5.555, 2.891, 6.057], [9.471, 8.98, 12.389], [9.461, 0.794, 8.903], [3.743, 1.508, 9.029], [9.966, 0.881, 7.374], [5.059, 9.722, 9.981], [0.534, 10.145, 7.061], [2.902, 4.169, 6.205], [2.411, 9.718, 8.8], [6.17, 6.306, 10.161], [6.595, 4.036, 5.545], [3.747, 8.404, 14.873], [0.008, 2.388, 7.097], [5.743, 4.278, 12.092], [7.62, 6.038, 12.766], [3.735, 7.474, 11.132], [9.825, 7.392, 12.339], [0.559, 6.25, 8.912], [9.084, 4.483, 6.144], [9.274, 2.887, 12.72], [1.488, 8.949, 7.715], [4.422, 3.86, 9.964], [8.576, 0.774, 6.564], [6.12, 1.372, 5.882], [6.996, 5.216, 7.845], [7.029, 0.372, 6.818], [2.191, 7.01, 10.944], [2.605, 8.134, 6.829], [6.599, 0.377, 8.443], [6.583, 7.89, 6.372], [9.269, 3.304, 20.306], [2.627, 8.757, 20.66], [6.176, 5.185, 24.294], [1.257, -0.063, 22.488], [3.917, 3.42, 20.104], [2.368, 8.684, 22.77], [9.734, 1.513, 16.753], [9.034, 3.435, 22.289], [3.586, 5.995, 16.227], [1.473, 5.305, 18.934], [7.499, 0.131, 18.746], [6.668, 5.174, 19.064], [3.734, 1.687, 24.258], [9.975, 10.043, 16.65], [-0.218, -0.067, 23.875], [3.787, -0.063, 22.294], [8.983, 1.686, 24.249], [2.371, 1.686, 22.778], [7.618, 5.184, 22.766], [8.981, 5.189, 24.245], [6.178, 8.68, 24.294], [5.455, 3.625, 18.349], [0.925, 1.685, 24.302], [5.033, -0.069, 23.879], [3.785, 3.434, 22.294], [-0.04, 8.676, 20.468], [4.802, 3.41, 15.278], [6.504, 3.432, 22.487], [4.196, 7.153, 20.193], [5.031, 6.931, 23.872], [1.172, 8.721, 17.016], [5.032, 3.432, 23.88], [7.62, 1.683, 22.771], [7.852, 5.181, 20.695], [6.931, 7.693, 15.147], [1.254, 3.434, 22.488], [2.524, 4.941, 20.633], [5.07, 1.585, 19.658], [9.032, 6.933, 22.282], [6.504, -0.067, 22.484], [-0.107, 5.053, 20.232], [8.171, 6.507, 18.541], [6.453, 1.74, 18.141], [-0.221, 3.434, 23.877], [6.89, 8.587, 18.596], [2.368, 5.186, 22.772], [0.924, 5.187, 24.296], [9.036, -0.062, 22.287], [5.257, 0.902, 16.825], [3.782, 6.932, 22.288], [6.177, 1.681, 24.298], [3.842, 0.062, 20.19], [8.124, 3.48, 18.591], [7.878, 1.745, 20.709], [9.141, 0.097, 20.151], [5.156, 9.021, 19.98], [2.76, 1.775, 20.683], [8.824, 4.933, 15.629], [-0.017, 10.188, 18.602], [-0.221, 6.934, 23.869], [7.892, 8.548, 20.453], [1.251, 6.935, 22.477], [3.734, 8.682, 24.244], [7.618, 8.683, 22.764], [9.191, 3.348, 16.839], [5.247, 8.567, 17.039], [6.502, 6.934, 22.477], [0.926, 8.681, 24.294], [9.321, 6.908, 20.209], [8.983, 8.685, 24.239], [3.732, 5.187, 24.249], [2.999, 3.996, 18.228], [4.399, 4.389, 16.774], [7.248, 2.69, 16.337], [0.189, 4.542, 17.541], [0.274, 7.008, 18.691], [9.553, 8.375, 15.188], [-0.17, 1.724, 20.118], [4.459, 0.434, 13.97], [2.724, 7.006, 18.857], [2.8, 10.094, 18.523], [5.076, 5.116, 20.388], [8.585, 8.686, 17.492], [9.603, 6.744, 16.741], [5.735, 6.916, 18.925], [3.302, 10.003, 16.32], [1.446, 8.478, 10.891], [5.746, 8.346, 12.187], [5.206, 6.167, 13.887], [5.999, 6.314, 12.127], [6.384, 1.312, 14.879], [6.022, 5.466, 16.66], [6.937, 4.662, 14.6], [1.101, 0.259, 15.37], [4.984, 7.305, 15.626], [1.32, 8.751, 18.993]]}, "run_times": ["melt and quench of 2 cells with the learned potential PET-MAD, 64 runs (168 atoms): 2,312 to 5,656 s each on 4 vCPUs (AMD EPYC, Intel Xeon).", "r²SCAN relaxation in VASP, 128 runs (168 atoms): 1,260 to 5,704 s each on 16 vCPUs (AMD EPYC, Intel Xeon).", "HSE06 single point in VASP, 4 runs (168 atoms): 2,047 to 4,325 s each on 16 vCPUs (AMD EPYC)."]}